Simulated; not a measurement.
{"formula": "Sc6Rh5Pt", "space_group": "Cmmm", "property": "plasma frequency and Fermi velocity", "method": {"name": "r²SCAN", "program": "The DFT code and BoltzTraP2 26.3.1", "known_error": "In our tests on 28 metals, its plasma frequencies missed the measured ones by 13% in the median and were mostly too high, most of all in the magnets Fe and FeSn, at 1.7 and 2.6 times the measured."}, "notes": ["BoltzTraP2 interpolated the bands from 3381 irreducible k-points. The sums over the Fermi surface are at 300 K, without spin–orbit coupling. The plasma frequency is Drude's, unscreened. All electrons are taken to have one mean free path λ, which isn't calculated. Correlations that make electrons heavier are left out."], "structure": {"cell": {"a": 4.558, "b": 13.669, "c": 6.449}, "sites": [["Sc", "4k", 0, 0, 0.2475], ["Sc", "8n", 0, 0.3322, 0.2492], ["Rh", "2b", 0.5, 0, 0], ["Rh", "4i", 0, 0.1663, 0], ["Rh", "4j", 0, 0.1672, 0.5], ["Pt", "2c", 0.5, 0, 0.5]], "relaxed_in": "r²SCAN", "starting_structure": "a calculated one from the Alexandria database"}, "values": {"plasma_frequency_eV": 4.49, "rms_fermi_velocity_1e5_m_per_s": 5.53, "resistivity_times_mean_free_path_1e-16_ohm_m2": 14.6, "lowest_plasma_frequency_eV": 4.09, "highest_plasma_frequency_eV": 4.73, "resistivity_times_mean_free_path_along_best_axis_1e-16_ohm_m2": 13.3, "resistivity_times_mean_free_path_along_worst_axis_1e-16_ohm_m2": 16.4}, "ground_state": {"method": "r²SCAN", "program": "dft", "energy_above_hull_meV_per_atom": 8, "magnetic_order": "none"}, "notes_on_the_results": {"notes": ["The plasma frequency is 4.73 eV along a, 4.61 along b and 4.09 along c, with a root mean square of 4.49. On their own k-mesh, these sums have 0.42 states per eV and atom at the Fermi level.", "The resistivity times λ is 13.3 × 10⁻¹⁶ Ω m² along a, 14.3 along b and 16.4 along c, with a harmonic mean of 14.6."]}, "run_times": {"this_property": ["r²SCAN single point with band energies, 13 runs (12 atoms, 216 k-points): from 11 s (bands at 80 k-points) to 31 s (bands at 846 k-points) on 16 vCPUs (AMD EPYC), summing to 5.0 min.", "BoltzTraP2, band interpolation and Boltzmann transport, 4 runs (12 atoms, 9 bands): from 6 s (80 irreducible k-points) to 12 s (1,222 irreducible k-points) on 4 vCPUs (AMD EPYC), summing to 30 s.", "BoltzTraP2, band interpolation and Boltzmann transport (12 atoms, 9 bands, 3,381 irreducible k-points): 54 s on 32 vCPUs (AMD EPYC).", "Together these used 1.8 vCPU-hours."]}}